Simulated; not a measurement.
{"formula": "FeGa3", "space_group": "P4_2/mnm", "property": "relaxed structure and ground state", "method": {"name": "BLYP", "program": "dft", "in_general": "The crystal is relaxed with density functional theory in a plane-wave PAW code, using BLYP, a GGA functional, with spin. DFT starts from a learned potential's guess (PET-MAD or PET-OMat) where that lies near the starting structure, and from the starting structure too where the guess goes far. A few collinear magnetic orders are tried wherever a moment survives, and the relaxation keeps the starting symmetry unless such an order lowers it. All this is at 0 K, for perfectly ordered crystals, without zero-point energy, spin–orbit coupling, a Hubbard U or long-range dispersion forces."}, "values": {"volume_Å3_per_atom": 17.15, "density_g_per_cm3": 6.42, "formation_energy_eV_per_atom": -0.157, "band_gap_eV": 0.58, "least_direct_gap_eV": 0.73, "magnetic_order": "none"}, "structure": {"cell": {"a": 6.37, "c": 6.761}, "sites": [["Fe", "4f", 0.1597, 0.1597, 0], ["Ga", "4c", 0, 0.5, 0], ["Ga", "8j", 0.3454, 0.3454, 0.2641]], "relaxed_in": "BLYP", "starting_structure": "a measured one from the Crystallography Open Database", "before_relaxation": {"space_group": "P4_2/mnm", "cell": {"a": 6.263, "c": 6.555}, "sites": [["Fe", "4f", 0.1563, 0.1563, 0], ["Ga", "4c", 0, 0.5, 0], ["Ga", "8j", 0.3444, 0.3444, 0.262]]}}, "measured": ["Measured at an unlisted temperature: a = 6.263 Å and c = 6.555 Å (Häussermann et al., Journal of Solid State Chemistry 165, 94, 2002; COD 1534868). The relaxed volume is 6.7% larger. In the measured cell, the relaxed fractional coordinates put every atom within 0.03 Å of its measured place."], "notes_on_the_results": {"notes": ["Relaxed FeGa₃: space group P4_2/mnm, 16 atoms in the primitive cell, 17.15 Å³ per atom, 6.42 g/cm³", "Neighbours: Fe has 8 Ga (2 at 2.39, 2 at 2.45 and 4 at 2.56 Å) and 1 Fe at 2.88 Å. Ga1 has 2 Fe at 2.39 Å (180° apart) and 8 Ga (4 at 2.89 and 4 at 3.00 Å). Ga2 has 3 Fe (1 at 2.45 and 2 at 2.56 Å) and 5 Ga (1 at 2.78, 2 at 2.89 and 2 at 3.00 Å).", "Formation energy: −0.157 eV per atom, from ferromagnetic bcc Fe (space group Im-3m) and α-Ga (space group Cmce).", "Magnetism: no moments survive from a start with parallel spins.", "Band gap (BLYP): 0.58 eV, indirect, from a point near k = (0.43, 0.43, 0.5) to a point near k = (0, 0, 0.36). The least direct gap is 0.73 eV, at a point near k = (0.43, 0.43, 0). Here k is in the reciprocal axes of the conventional cell."]}, "run_times": {"this_calculation": ["BLYP single point, 2 runs (16 atoms): 15 s (128 k-points) and 29 s (36 k-points, spin-polarised) on 4 vCPUs (AMD EPYC).", "BLYP relaxation (16 atoms, 5×5×5 k-mesh, 5 steps): 42 s on 4 vCPUs (AMD EPYC).", "BLYP single point with band energies, 3 runs (16 atoms, 5×5×5 k-mesh): from 17 s (bands at 12 k-points) to 26 s (bands at 69 k-points) on 4 vCPUs (AMD EPYC), summing to 63 s.", "Together these used 9.9 vCPU-minutes."]}}